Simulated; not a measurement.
{"series": "H at the O vacancy of monoclinic HfO₂ in a stack of monoclinic HfO₂(001) on amorphous SiO₂, by its depth at interface 1, monoclinic HfO₂(001) under amorphous SiO₂", "what_changes": "its depth, and with it the local bonds and strain, which differ from site to site", "about": "These values are gathered from the members' own records, and the series may have further members that aren't given here. A pair of members is compared in the methods that have both. The methods disagree on it if two put it in opposite orders, each by more than any stated margin, and it's otherwise too close to tell if one is within that margin. Signs are counted likewise. A percentage is null where the mean size is within the margin. Agreement between methods doesn't show that they're right.", "quantities": [{"quantity": "the binding energy against the free atoms or radicals, in eV, with the Fermi level at mid-gap in monoclinic HfO₂", "methods_and_checks": ["Plane-wave PAW DFT, with waves that fade out about a cutoff of 510 eV and end at 561, the one k-point (¼, ¼, ¼) and 0.01 eV of Gaussian smearing. The meta-GGA r²SCAN and the screened hybrid HSE06 each relaxed all the atoms, at a fixed lattice. The learned potential PET-MAD proposed the forms. Each defect is in its lowest held charge, and a group such as OH is whole unless a note says otherwise. A layer's band edges are calculated apart, in the same functional on a k-mesh, and lined up by the potential at its inner atoms. They are the bulk material's, and lack a thin layer's confinement, though a monolayer's are those of the lone sheet. A crystal's have r²SCAN's shift from spin–orbit coupling, which nothing else has, and a glass's lie in the tails of its bands. Against 10 measured activation energies of H₂'s reaction with dangling bonds and of the H's loss, with zero-point terms, HSE06 was 0.35 eV off on average (16% of their size). That missed our marks, but beat predicting no change between like cases. The others' mean misses were: HISS 0.36 eV (17%), r²SCAN 0.39 eV (18%). At the Si and Ge of a channel, its barriers counted from H₂ in the gas were on average 0.33 eV too low (21%), and its energies to free an H atom 0.48 eV too high (18%). Some of the measured barriers count from H₂ dissolved in the oxide, which could move that first error by 0.1 eV (6%) either way. Those are all in Si, SiGe, SiC or SiO₂, and no other material's, passivant's or step's energy was checked. r²SCAN's anharmonic X–H stretches were on average 2.6% from 12 measured ones, some of them on free surfaces. That failed our check, as it did no better between like cases than predicting no change. Against 10 measured levels of dangling bonds at Si and SiC under SiO₂, HSE06 was 0.58 eV off on average (28% of the gap). That failed our check, as it did no better between like cases than predicting no change. On Si its +1/0 levels were on average 0.31 eV too low (28%), and its 0/−1 levels 0.13 eV too high (12%). On SiC those of a C adatom over a second-layer C, which may not be the measured centre, were 2.01 eV too high (62%). Against 46 measured levels of main-group defects in bulk crystals, placed in the middle of such stacks' channels, HSE06 gave a value for 43, and was 0.13 eV off on average (7% of the gap). That missed our marks, but beat predicting no change between like cases. Against 24 measured levels of transition metals placed likewise, HSE06 was 0.18 eV off on average (13% of the gap). That passed our check. Against 9 measured levels in insulators, which are less surely assigned, HSE06 gave a value for 7, and was 0.54 eV off on average (8% of the insulator's calculated gap), mostly too low. That missed our marks, but beat predicting no change between like cases. Against 36 measured valence offsets at insulators, HSE06 was 0.73 eV off on average (36% of their size), mostly too low. That missed our marks, but beat predicting no change between like cases. HSE06's isotropic hyperfine couplings were a median of 22% from 9 measured ones. That missed our marks, but beat predicting no change between like cases. For monoclinic HfO₂(001) on amorphous SiO₂, the HSE06 barrier for holes from monoclinic HfO₂ into amorphous SiO₂, as a mean over its interfaces, is 0.44 eV (43%) under the median of 2 laboratories' measurements."], "members": [{"member": "at a depth of 0.7 Å (O191, which was bonded to two Hf)", "note": "At mid-gap HSE06 has the charge +2 when bare, and +3 with the passivant. In HSE06's charge +3 the passivant has left the vacancy's neighbours, and bonds only to O249. The vacancy has itself moved or spread, so that charge's energies and levels include a rearrangement. In HSE06's charge +2 the passivant has left the vacancy's neighbours, and bonds only to O249. That charge's energies and levels are those of the open vacancy with the passivant beside it. This site's other passivants may count from the higher form, so their energies needn't compare with these. Bare: In HSE06's charge +2, 0, −1 and −2 the form given has rebonded, so that the defect left the site at which it was made, or spread into the glass. A level to a charge that stayed includes that rearrangement, which needn't be undone when the carrier returns. Bare: In HSE06's charge 0, −1 and −2 the defect's rebonding has left Si161 short of a bond, about 4 Å away and 1.8 Å into the amorphous SiO₂ from interface 1, monoclinic HfO₂(001) under amorphous SiO₂. A carrier on such an atom counts as staying at the defect, but the place given and the model of the images don't follow it there. With the passivant: In HSE06 these atoms have left their sites in the clean stack, by up to 2.1 Å: in charge +3, O124; in charge 0 and −1, Si161. The energies and levels of such a charge include that rearrangement. With the passivant: In HSE06's charge 0 and −1 the defect's rebonding has left Si161 short of a bond, about 4 Å away and 1.7 Å into the amorphous SiO₂ from interface 1, monoclinic HfO₂(001) under amorphous SiO₂. In charge 0 an unpaired electron is centred there. A carrier on such an atom counts as staying at the defect, but the place given and the model of the images don't follow it there. ", "HSE06": 2.5, "HISS": 2.74, "r²SCAN": 2.34}, {"member": "at a depth of 1.5 Å (O129, which was bonded to three Hf)", "note": "At mid-gap HSE06 has the charge +2 when bare, and +3 with the passivant. In HSE06's charge +3 the passivant has left the vacancy's neighbours, and bonds only to O245. The vacancy has itself moved or spread, so that charge's energies and levels include a rearrangement. In HSE06's charge +2 the passivant has left the vacancy's neighbours, and bonds only to O245. The vacancy has itself moved or spread, so that charge's energies and levels include a rearrangement. In HSE06's charge −1 the passivated vacancy has moved or spread, by the test that the bare one has. Such a charge's energies and levels include that rearrangement. This site's other passivants may count from the higher form, so their energies needn't compare with these. Bare: In HSE06's charge +2, +1, 0, −1 and −2 the form given has rebonded, so that the defect left the site at which it was made, or spread into the glass. Bare: In HSE06's charge 0 the defect's rebonding has left Si155 short of a bond, about 5 Å away and 2.5 Å into the amorphous SiO₂ from interface 1, monoclinic HfO₂(001) under amorphous SiO₂. A carrier on such an atom counts as staying at the defect, but the place given and the model of the images don't follow it there. With the passivant: In HSE06's charge +3 and +2 the form given has rebonded, so that the defect left the site at which it was made, or spread into the glass. A level to a charge that stayed includes that rearrangement, which needn't be undone when the carrier returns. With the passivant: In HSE06 these atoms have left their sites in the clean stack, by up to 2.3 Å: in charge −1, O245. The energies and levels of such a charge include that rearrangement.", "HSE06": 2.2, "HISS": 2.36, "r²SCAN": 1.99}, {"member": "at a depth of 2.5 Å (O114, which was bonded to four Hf)", "note": "At mid-gap HSE06 has the charge +2 when bare, and +1 with the passivant. In HSE06's charge +3 the passivant has left the vacancy's neighbours, and bonds only to O241. That charge's energies and levels are those of the open vacancy with the passivant beside it. In HSE06's charge +2 the passivant has left the vacancy's neighbours, and bonds only to O241. That charge's energies and levels are those of the open vacancy with the passivant beside it. With the passivant: In r²SCAN charge +1 lies 0.13 eV lower, by its relaxation alone, once the defect has moved to a site nearby, which isn't counted here. With the passivant: In HSE06 these atoms have left their sites in the clean stack, by up to 1.6 Å: in charge −1, H268. The energies and levels of such a charge include that rearrangement.", "HSE06": 2.85, "HISS": 2.8, "r²SCAN": 3.19}, {"member": "at a depth of 5.9 Å (O52, which was bonded to three Hf)", "note": "At mid-gap HSE06 has the charge +2 when bare, and +1 with the passivant. In HSE06's charge +3 the passivant has left the vacancy's neighbours, and bonds only to O92. That charge's energies and levels are those of the open vacancy with the passivant beside it. In HSE06's charge +2 the passivant has left the vacancy's neighbours, and bonds only to O92. That charge's energies and levels are those of the open vacancy with the passivant beside it. With the passivant: In HSE06 these atoms have left their sites in the clean stack, by up to 1.6 Å: in charge −1, H268. The energies and levels of such a charge include that rearrangement.", "HSE06": 3.04, "HISS": 2.99, "r²SCAN": 3.36}], "agreement": {"margin": 0.05, "all methods": {"on_each_member's_sign": {"agree": 4, "disagree": 0}, "on_each_pair's_order": {"agree": 6, "disagree": 0}}, "HISS against HSE06": {"on_each_member's_sign": {"agree": 4, "disagree": 0}, "on_each_pair's_order": {"agree": 6, "disagree": 0}, "mean_difference": 0.075, "mean_absolute_difference_as_percent_of_the_mean_size": 4.7, "mean_absolute_difference_in_changes_between_members_as_percent_of_their_mean_size": 37.6}, "r²SCAN against HSE06": {"on_each_member's_sign": {"agree": 4, "disagree": 0}, "on_each_pair's_order": {"agree": 6, "disagree": 0}, "mean_difference": 0.0725, "mean_absolute_difference_as_percent_of_the_mean_size": 9.7, "mean_absolute_difference_in_changes_between_members_as_percent_of_their_mean_size": 74.2}}}, {"quantity": "the energy that passivation takes up, in eV, with atoms exchanged with their elements and the Fermi level at mid-gap in monoclinic HfO₂", "methods_and_checks": ["Plane-wave PAW DFT, with waves that fade out about a cutoff of 510 eV and end at 561, the one k-point (¼, ¼, ¼) and 0.01 eV of Gaussian smearing. The meta-GGA r²SCAN and the screened hybrid HSE06 each relaxed all the atoms, at a fixed lattice. The learned potential PET-MAD proposed the forms. Each defect is in its lowest held charge, and a group such as OH is whole unless a note says otherwise. A layer's band edges are calculated apart, in the same functional on a k-mesh, and lined up by the potential at its inner atoms. They are the bulk material's, and lack a thin layer's confinement, though a monolayer's are those of the lone sheet. A crystal's have r²SCAN's shift from spin–orbit coupling, which nothing else has, and a glass's lie in the tails of its bands. Against 10 measured activation energies of H₂'s reaction with dangling bonds and of the H's loss, with zero-point terms, HSE06 was 0.35 eV off on average (16% of their size). That missed our marks, but beat predicting no change between like cases. The others' mean misses were: HISS 0.36 eV (17%), r²SCAN 0.39 eV (18%). At the Si and Ge of a channel, its barriers counted from H₂ in the gas were on average 0.33 eV too low (21%), and its energies to free an H atom 0.48 eV too high (18%). Some of the measured barriers count from H₂ dissolved in the oxide, which could move that first error by 0.1 eV (6%) either way. Those are all in Si, SiGe, SiC or SiO₂, and no other material's, passivant's or step's energy was checked. r²SCAN's anharmonic X–H stretches were on average 2.6% from 12 measured ones, some of them on free surfaces. That failed our check, as it did no better between like cases than predicting no change. Against 10 measured levels of dangling bonds at Si and SiC under SiO₂, HSE06 was 0.58 eV off on average (28% of the gap). That failed our check, as it did no better between like cases than predicting no change. On Si its +1/0 levels were on average 0.31 eV too low (28%), and its 0/−1 levels 0.13 eV too high (12%). On SiC those of a C adatom over a second-layer C, which may not be the measured centre, were 2.01 eV too high (62%). Against 46 measured levels of main-group defects in bulk crystals, placed in the middle of such stacks' channels, HSE06 gave a value for 43, and was 0.13 eV off on average (7% of the gap). That missed our marks, but beat predicting no change between like cases. Against 24 measured levels of transition metals placed likewise, HSE06 was 0.18 eV off on average (13% of the gap). That passed our check. Against 9 measured levels in insulators, which are less surely assigned, HSE06 gave a value for 7, and was 0.54 eV off on average (8% of the insulator's calculated gap), mostly too low. That missed our marks, but beat predicting no change between like cases. Against 36 measured valence offsets at insulators, HSE06 was 0.73 eV off on average (36% of their size), mostly too low. That missed our marks, but beat predicting no change between like cases. HSE06's isotropic hyperfine couplings were a median of 22% from 9 measured ones. That missed our marks, but beat predicting no change between like cases. For monoclinic HfO₂(001) on amorphous SiO₂, the HSE06 barrier for holes from monoclinic HfO₂ into amorphous SiO₂, as a mean over its interfaces, is 0.44 eV (43%) under the median of 2 laboratories' measurements."], "members": [{"member": "at a depth of 0.7 Å (O191, which was bonded to two Hf)", "note": "At mid-gap HSE06 has the charge +2 when bare, and +3 with the passivant. In HSE06's charge +3 the passivant has left the vacancy's neighbours, and bonds only to O249. The vacancy has itself moved or spread, so that charge's energies and levels include a rearrangement. In HSE06's charge +2 the passivant has left the vacancy's neighbours, and bonds only to O249. That charge's energies and levels are those of the open vacancy with the passivant beside it. This site's other passivants may count from the higher form, so their energies needn't compare with these. Bare: In HSE06's charge +2, 0, −1 and −2 the form given has rebonded, so that the defect left the site at which it was made, or spread into the glass. A level to a charge that stayed includes that rearrangement, which needn't be undone when the carrier returns. Bare: In HSE06's charge 0, −1 and −2 the defect's rebonding has left Si161 short of a bond, about 4 Å away and 1.8 Å into the amorphous SiO₂ from interface 1, monoclinic HfO₂(001) under amorphous SiO₂. A carrier on such an atom counts as staying at the defect, but the place given and the model of the images don't follow it there. With the passivant: In HSE06 these atoms have left their sites in the clean stack, by up to 2.1 Å: in charge +3, O124; in charge 0 and −1, Si161. The energies and levels of such a charge include that rearrangement. With the passivant: In HSE06's charge 0 and −1 the defect's rebonding has left Si161 short of a bond, about 4 Å away and 1.7 Å into the amorphous SiO₂ from interface 1, monoclinic HfO₂(001) under amorphous SiO₂. In charge 0 an unpaired electron is centred there. A carrier on such an atom counts as staying at the defect, but the place given and the model of the images don't follow it there. ", "HSE06": -0.24, "HISS": -0.48, "r²SCAN": -0.01}, {"member": "at a depth of 1.5 Å (O129, which was bonded to three Hf)", "note": "At mid-gap HSE06 has the charge +2 when bare, and +3 with the passivant. In HSE06's charge +3 the passivant has left the vacancy's neighbours, and bonds only to O245. The vacancy has itself moved or spread, so that charge's energies and levels include a rearrangement. In HSE06's charge +2 the passivant has left the vacancy's neighbours, and bonds only to O245. The vacancy has itself moved or spread, so that charge's energies and levels include a rearrangement. In HSE06's charge −1 the passivated vacancy has moved or spread, by the test that the bare one has. Such a charge's energies and levels include that rearrangement. This site's other passivants may count from the higher form, so their energies needn't compare with these. Bare: In HSE06's charge +2, +1, 0, −1 and −2 the form given has rebonded, so that the defect left the site at which it was made, or spread into the glass. Bare: In HSE06's charge 0 the defect's rebonding has left Si155 short of a bond, about 5 Å away and 2.5 Å into the amorphous SiO₂ from interface 1, monoclinic HfO₂(001) under amorphous SiO₂. A carrier on such an atom counts as staying at the defect, but the place given and the model of the images don't follow it there. With the passivant: In HSE06's charge +3 and +2 the form given has rebonded, so that the defect left the site at which it was made, or spread into the glass. A level to a charge that stayed includes that rearrangement, which needn't be undone when the carrier returns. With the passivant: In HSE06 these atoms have left their sites in the clean stack, by up to 2.3 Å: in charge −1, O245. The energies and levels of such a charge include that rearrangement.", "HSE06": 0.06, "HISS": -0.1, "r²SCAN": 0.35}, {"member": "at a depth of 2.5 Å (O114, which was bonded to four Hf)", "note": "At mid-gap HSE06 has the charge +2 when bare, and +1 with the passivant. In HSE06's charge +3 the passivant has left the vacancy's neighbours, and bonds only to O241. That charge's energies and levels are those of the open vacancy with the passivant beside it. In HSE06's charge +2 the passivant has left the vacancy's neighbours, and bonds only to O241. That charge's energies and levels are those of the open vacancy with the passivant beside it. With the passivant: In r²SCAN charge +1 lies 0.13 eV lower, by its relaxation alone, once the defect has moved to a site nearby, which isn't counted here. With the passivant: In HSE06 these atoms have left their sites in the clean stack, by up to 1.6 Å: in charge −1, H268. The energies and levels of such a charge include that rearrangement.", "HSE06": -0.59, "HISS": -0.54, "r²SCAN": -0.86}, {"member": "at a depth of 5.9 Å (O52, which was bonded to three Hf)", "note": "At mid-gap HSE06 has the charge +2 when bare, and +1 with the passivant. In HSE06's charge +3 the passivant has left the vacancy's neighbours, and bonds only to O92. That charge's energies and levels are those of the open vacancy with the passivant beside it. In HSE06's charge +2 the passivant has left the vacancy's neighbours, and bonds only to O92. That charge's energies and levels are those of the open vacancy with the passivant beside it. With the passivant: In HSE06 these atoms have left their sites in the clean stack, by up to 1.6 Å: in charge −1, H268. The energies and levels of such a charge include that rearrangement.", "HSE06": -0.78, "HISS": -0.72, "r²SCAN": -1.02}], "agreement": {"margin": 0.05, "all methods": {"on_each_member's_sign": {"agree": 2, "disagree": 1, "too_close_to_tell": 1}, "on_each_pair's_order": {"agree": 6, "disagree": 0}}, "HISS against HSE06": {"on_each_member's_sign": {"agree": 3, "disagree": 1}, "on_each_pair's_order": {"agree": 6, "disagree": 0}, "mean_difference": -0.0725, "mean_absolute_difference_as_percent_of_the_mean_size": 30.5, "mean_absolute_difference_in_changes_between_members_as_percent_of_their_mean_size": 38.7}, "r²SCAN against HSE06": {"on_each_member's_sign": {"agree": 3, "disagree": 0, "too_close_to_tell": 1}, "on_each_pair's_order": {"agree": 6, "disagree": 0}, "mean_difference": 0.0025, "mean_absolute_difference_as_percent_of_the_mean_size": 61.7, "mean_absolute_difference_in_changes_between_members_as_percent_of_their_mean_size": 74.9}}}, {"quantity": "the level +3/+2 with the passivant, in eV over the valence edge of monoclinic HfO₂", "methods_and_checks": ["Plane-wave PAW DFT, with waves that fade out about a cutoff of 510 eV and end at 561, the one k-point (¼, ¼, ¼) and 0.01 eV of Gaussian smearing. The meta-GGA r²SCAN and the screened hybrid HSE06 each relaxed all the atoms, at a fixed lattice. The learned potential PET-MAD proposed the forms. Each defect is in its lowest held charge, and a group such as OH is whole unless a note says otherwise. A layer's band edges are calculated apart, in the same functional on a k-mesh, and lined up by the potential at its inner atoms. They are the bulk material's, and lack a thin layer's confinement, though a monolayer's are those of the lone sheet. A crystal's have r²SCAN's shift from spin–orbit coupling, which nothing else has, and a glass's lie in the tails of its bands. Against 10 measured activation energies of H₂'s reaction with dangling bonds and of the H's loss, with zero-point terms, HSE06 was 0.35 eV off on average (16% of their size). That missed our marks, but beat predicting no change between like cases. The others' mean misses were: HISS 0.36 eV (17%), r²SCAN 0.39 eV (18%). At the Si and Ge of a channel, its barriers counted from H₂ in the gas were on average 0.33 eV too low (21%), and its energies to free an H atom 0.48 eV too high (18%). Some of the measured barriers count from H₂ dissolved in the oxide, which could move that first error by 0.1 eV (6%) either way. Those are all in Si, SiGe, SiC or SiO₂, and no other material's, passivant's or step's energy was checked. r²SCAN's anharmonic X–H stretches were on average 2.6% from 12 measured ones, some of them on free surfaces. That failed our check, as it did no better between like cases than predicting no change. Against 10 measured levels of dangling bonds at Si and SiC under SiO₂, HSE06 was 0.58 eV off on average (28% of the gap). That failed our check, as it did no better between like cases than predicting no change. On Si its +1/0 levels were on average 0.31 eV too low (28%), and its 0/−1 levels 0.13 eV too high (12%). On SiC those of a C adatom over a second-layer C, which may not be the measured centre, were 2.01 eV too high (62%). Against 46 measured levels of main-group defects in bulk crystals, placed in the middle of such stacks' channels, HSE06 gave a value for 43, and was 0.13 eV off on average (7% of the gap). That missed our marks, but beat predicting no change between like cases. Against 24 measured levels of transition metals placed likewise, HSE06 was 0.18 eV off on average (13% of the gap). That passed our check. Against 9 measured levels in insulators, which are less surely assigned, HSE06 gave a value for 7, and was 0.54 eV off on average (8% of the insulator's calculated gap), mostly too low. That missed our marks, but beat predicting no change between like cases. Against 36 measured valence offsets at insulators, HSE06 was 0.73 eV off on average (36% of their size), mostly too low. That missed our marks, but beat predicting no change between like cases. HSE06's isotropic hyperfine couplings were a median of 22% from 9 measured ones. That missed our marks, but beat predicting no change between like cases. For monoclinic HfO₂(001) on amorphous SiO₂, the HSE06 barrier for holes from monoclinic HfO₂ into amorphous SiO₂, as a mean over its interfaces, is 0.44 eV (43%) under the median of 2 laboratories' measurements."], "members": [{"member": "at a depth of 0.7 Å (O191, which was bonded to two Hf)", "note": "In HSE06 these two charges are never the lowest together. In HSE06's charge +3 the passivant has left the vacancy's neighbours, and bonds only to O249. The vacancy has itself moved or spread, so that charge's energies and levels include a rearrangement. In HSE06's charge +2 the passivant has left the vacancy's neighbours, and bonds only to O249. That charge's energies and levels are those of the open vacancy with the passivant beside it. This site's other passivants may count from the higher form, so their energies needn't compare with these. Bare: In HSE06's charge +2, 0, −1 and −2 the form given has rebonded, so that the defect left the site at which it was made, or spread into the glass. A level to a charge that stayed includes that rearrangement, which needn't be undone when the carrier returns. Bare: In HSE06's charge 0, −1 and −2 the defect's rebonding has left Si161 short of a bond, about 4 Å away and 1.8 Å into the amorphous SiO₂ from interface 1, monoclinic HfO₂(001) under amorphous SiO₂. A carrier on such an atom counts as staying at the defect, but the place given and the model of the images don't follow it there. With the passivant: In HSE06 these atoms have left their sites in the clean stack, by up to 2.1 Å: in charge +3, O124; in charge 0 and −1, Si161. The energies and levels of such a charge include that rearrangement. With the passivant: In HSE06's charge 0 and −1 the defect's rebonding has left Si161 short of a bond, about 4 Å away and 1.7 Å into the amorphous SiO₂ from interface 1, monoclinic HfO₂(001) under amorphous SiO₂. In charge 0 an unpaired electron is centred there. A carrier on such an atom counts as staying at the defect, but the place given and the model of the images don't follow it there. ", "HSE06": 4.58, "HISS": 5.16, "TASK": 4.36, "r²SCAN": 3.86}, {"member": "at a depth of 1.5 Å (O129, which was bonded to three Hf)", "note": "In HSE06 these two charges are never the lowest together. In HSE06's charge +3 the passivant has left the vacancy's neighbours, and bonds only to O245. The vacancy has itself moved or spread, so that charge's energies and levels include a rearrangement. In HSE06's charge +2 the passivant has left the vacancy's neighbours, and bonds only to O245. The vacancy has itself moved or spread, so that charge's energies and levels include a rearrangement. In HSE06's charge −1 the passivated vacancy has moved or spread, by the test that the bare one has. Such a charge's energies and levels include that rearrangement. This site's other passivants may count from the higher form, so their energies needn't compare with these. Bare: In HSE06's charge +2, +1, 0, −1 and −2 the form given has rebonded, so that the defect left the site at which it was made, or spread into the glass. Bare: In HSE06's charge 0 the defect's rebonding has left Si155 short of a bond, about 5 Å away and 2.5 Å into the amorphous SiO₂ from interface 1, monoclinic HfO₂(001) under amorphous SiO₂. A carrier on such an atom counts as staying at the defect, but the place given and the model of the images don't follow it there. With the passivant: In HSE06's charge +3 and +2 the form given has rebonded, so that the defect left the site at which it was made, or spread into the glass. A level to a charge that stayed includes that rearrangement, which needn't be undone when the carrier returns. With the passivant: In HSE06 these atoms have left their sites in the clean stack, by up to 2.3 Å: in charge −1, O245. The energies and levels of such a charge include that rearrangement.", "HSE06": 3.92, "HISS": 4.47, "TASK": 3.64, "r²SCAN": 3.1}, {"member": "at a depth of 2.5 Å (O114, which was bonded to four Hf)", "note": "In HSE06 these two charges are never the lowest together. In HSE06's charge +3 the passivant has left the vacancy's neighbours, and bonds only to O241. That charge's energies and levels are those of the open vacancy with the passivant beside it. In HSE06's charge +2 the passivant has left the vacancy's neighbours, and bonds only to O241. That charge's energies and levels are those of the open vacancy with the passivant beside it. With the passivant: In r²SCAN charge +1 lies 0.13 eV lower, by its relaxation alone, once the defect has moved to a site nearby, which isn't counted here. With the passivant: In HSE06 these atoms have left their sites in the clean stack, by up to 1.6 Å: in charge −1, H268. The energies and levels of such a charge include that rearrangement.", "HSE06": 3.29, "HISS": 3.84, "TASK": 3.14, "r²SCAN": 2.52}, {"member": "at a depth of 5.9 Å (O52, which was bonded to three Hf)", "note": "In HSE06 these two charges are never the lowest together. In HSE06's charge +3 the passivant has left the vacancy's neighbours, and bonds only to O92. That charge's energies and levels are those of the open vacancy with the passivant beside it. In HSE06's charge +2 the passivant has left the vacancy's neighbours, and bonds only to O92. That charge's energies and levels are those of the open vacancy with the passivant beside it. With the passivant: In HSE06 these atoms have left their sites in the clean stack, by up to 1.6 Å: in charge −1, H268. The energies and levels of such a charge include that rearrangement.", "HSE06": 3.47, "HISS": 4.03, "TASK": 3.2, "r²SCAN": 2.72}], "agreement": {"margin": 0.05, "HISS against HSE06": {"on_each_member's_sign": {"agree": 4, "disagree": 0}, "on_each_pair's_order": {"agree": 6, "disagree": 0}, "mean_difference": 0.56, "mean_absolute_difference_as_percent_of_the_mean_size": 14.7, "mean_absolute_difference_in_changes_between_members_as_percent_of_their_mean_size": 2.3}, "TASK against HSE06": {"on_each_member's_sign": {"agree": 4, "disagree": 0}, "on_each_pair's_order": {"agree": 6, "disagree": 0}, "mean_difference": -0.23, "mean_absolute_difference_as_percent_of_the_mean_size": 6.0, "mean_absolute_difference_in_changes_between_members_as_percent_of_their_mean_size": 10.2}, "r²SCAN against HSE06": {"on_each_member's_sign": {"agree": 4, "disagree": 0}, "on_each_pair's_order": {"agree": 6, "disagree": 0}, "mean_difference": -0.765, "mean_absolute_difference_as_percent_of_the_mean_size": 20.1, "mean_absolute_difference_in_changes_between_members_as_percent_of_their_mean_size": 7.4}}}, {"quantity": "the level +3/+1 with the passivant, in eV over the valence edge of monoclinic HfO₂", "methods_and_checks": ["Plane-wave PAW DFT, with waves that fade out about a cutoff of 510 eV and end at 561, the one k-point (¼, ¼, ¼) and 0.01 eV of Gaussian smearing. The meta-GGA r²SCAN and the screened hybrid HSE06 each relaxed all the atoms, at a fixed lattice. The learned potential PET-MAD proposed the forms. Each defect is in its lowest held charge, and a group such as OH is whole unless a note says otherwise. A layer's band edges are calculated apart, in the same functional on a k-mesh, and lined up by the potential at its inner atoms. They are the bulk material's, and lack a thin layer's confinement, though a monolayer's are those of the lone sheet. A crystal's have r²SCAN's shift from spin–orbit coupling, which nothing else has, and a glass's lie in the tails of its bands. Against 10 measured activation energies of H₂'s reaction with dangling bonds and of the H's loss, with zero-point terms, HSE06 was 0.35 eV off on average (16% of their size). That missed our marks, but beat predicting no change between like cases. The others' mean misses were: HISS 0.36 eV (17%), r²SCAN 0.39 eV (18%). At the Si and Ge of a channel, its barriers counted from H₂ in the gas were on average 0.33 eV too low (21%), and its energies to free an H atom 0.48 eV too high (18%). Some of the measured barriers count from H₂ dissolved in the oxide, which could move that first error by 0.1 eV (6%) either way. Those are all in Si, SiGe, SiC or SiO₂, and no other material's, passivant's or step's energy was checked. r²SCAN's anharmonic X–H stretches were on average 2.6% from 12 measured ones, some of them on free surfaces. That failed our check, as it did no better between like cases than predicting no change. Against 10 measured levels of dangling bonds at Si and SiC under SiO₂, HSE06 was 0.58 eV off on average (28% of the gap). That failed our check, as it did no better between like cases than predicting no change. On Si its +1/0 levels were on average 0.31 eV too low (28%), and its 0/−1 levels 0.13 eV too high (12%). On SiC those of a C adatom over a second-layer C, which may not be the measured centre, were 2.01 eV too high (62%). Against 46 measured levels of main-group defects in bulk crystals, placed in the middle of such stacks' channels, HSE06 gave a value for 43, and was 0.13 eV off on average (7% of the gap). That missed our marks, but beat predicting no change between like cases. Against 24 measured levels of transition metals placed likewise, HSE06 was 0.18 eV off on average (13% of the gap). That passed our check. Against 9 measured levels in insulators, which are less surely assigned, HSE06 gave a value for 7, and was 0.54 eV off on average (8% of the insulator's calculated gap), mostly too low. That missed our marks, but beat predicting no change between like cases. Against 36 measured valence offsets at insulators, HSE06 was 0.73 eV off on average (36% of their size), mostly too low. That missed our marks, but beat predicting no change between like cases. HSE06's isotropic hyperfine couplings were a median of 22% from 9 measured ones. That missed our marks, but beat predicting no change between like cases. For monoclinic HfO₂(001) on amorphous SiO₂, the HSE06 barrier for holes from monoclinic HfO₂ into amorphous SiO₂, as a mean over its interfaces, is 0.44 eV (43%) under the median of 2 laboratories' measurements."], "members": [{"member": "at a depth of 0.7 Å (O191, which was bonded to two Hf)", "note": "In HSE06's charge +3 the passivant has left the vacancy's neighbours, and bonds only to O249. The vacancy has itself moved or spread, so that charge's energies and levels include a rearrangement. In HSE06's charge +2 the passivant has left the vacancy's neighbours, and bonds only to O249. That charge's energies and levels are those of the open vacancy with the passivant beside it. This site's other passivants may count from the higher form, so their energies needn't compare with these. Bare: In HSE06's charge +2, 0, −1 and −2 the form given has rebonded, so that the defect left the site at which it was made, or spread into the glass. A level to a charge that stayed includes that rearrangement, which needn't be undone when the carrier returns. Bare: In HSE06's charge 0, −1 and −2 the defect's rebonding has left Si161 short of a bond, about 4 Å away and 1.8 Å into the amorphous SiO₂ from interface 1, monoclinic HfO₂(001) under amorphous SiO₂. A carrier on such an atom counts as staying at the defect, but the place given and the model of the images don't follow it there. With the passivant: In HSE06 these atoms have left their sites in the clean stack, by up to 2.1 Å: in charge +3, O124; in charge 0 and −1, Si161. The energies and levels of such a charge include that rearrangement. With the passivant: In HSE06's charge 0 and −1 the defect's rebonding has left Si161 short of a bond, about 4 Å away and 1.7 Å into the amorphous SiO₂ from interface 1, monoclinic HfO₂(001) under amorphous SiO₂. In charge 0 an unpaired electron is centred there. A carrier on such an atom counts as staying at the defect, but the place given and the model of the images don't follow it there. ", "HSE06": 3.23, "HISS": 3.81, "TASK": 2.72, "r²SCAN": 2.45}, {"member": "at a depth of 1.5 Å (O129, which was bonded to three Hf)", "note": "In HSE06's charge +3 the passivant has left the vacancy's neighbours, and bonds only to O245. The vacancy has itself moved or spread, so that charge's energies and levels include a rearrangement. In HSE06's charge +2 the passivant has left the vacancy's neighbours, and bonds only to O245. The vacancy has itself moved or spread, so that charge's energies and levels include a rearrangement. In HSE06's charge −1 the passivated vacancy has moved or spread, by the test that the bare one has. Such a charge's energies and levels include that rearrangement. This site's other passivants may count from the higher form, so their energies needn't compare with these. Bare: In HSE06's charge +2, +1, 0, −1 and −2 the form given has rebonded, so that the defect left the site at which it was made, or spread into the glass. Bare: In HSE06's charge 0 the defect's rebonding has left Si155 short of a bond, about 5 Å away and 2.5 Å into the amorphous SiO₂ from interface 1, monoclinic HfO₂(001) under amorphous SiO₂. A carrier on such an atom counts as staying at the defect, but the place given and the model of the images don't follow it there. With the passivant: In HSE06's charge +3 and +2 the form given has rebonded, so that the defect left the site at which it was made, or spread into the glass. A level to a charge that stayed includes that rearrangement, which needn't be undone when the carrier returns. With the passivant: In HSE06 these atoms have left their sites in the clean stack, by up to 2.3 Å: in charge −1, O245. The energies and levels of such a charge include that rearrangement.", "HSE06": 3.13, "HISS": 3.7, "TASK": 2.63, "r²SCAN": 2.3}, {"member": "at a depth of 2.5 Å (O114, which was bonded to four Hf)", "note": "In HSE06's charge +3 the passivant has left the vacancy's neighbours, and bonds only to O241. That charge's energies and levels are those of the open vacancy with the passivant beside it. In HSE06's charge +2 the passivant has left the vacancy's neighbours, and bonds only to O241. That charge's energies and levels are those of the open vacancy with the passivant beside it. With the passivant: In r²SCAN charge +1 lies 0.13 eV lower, by its relaxation alone, once the defect has moved to a site nearby, which isn't counted here. With the passivant: In HSE06 these atoms have left their sites in the clean stack, by up to 1.6 Å: in charge −1, H268. The energies and levels of such a charge include that rearrangement.", "HSE06": 2.71, "HISS": 3.26, "TASK": 2.26, "r²SCAN": 1.88}, {"member": "at a depth of 5.9 Å (O52, which was bonded to three Hf)", "note": "In HSE06's charge +3 the passivant has left the vacancy's neighbours, and bonds only to O92. That charge's energies and levels are those of the open vacancy with the passivant beside it. In HSE06's charge +2 the passivant has left the vacancy's neighbours, and bonds only to O92. That charge's energies and levels are those of the open vacancy with the passivant beside it. With the passivant: In HSE06 these atoms have left their sites in the clean stack, by up to 1.6 Å: in charge −1, H268. The energies and levels of such a charge include that rearrangement.", "HSE06": 2.27, "HISS": 2.79, "TASK": 1.7, "r²SCAN": 1.48}], "agreement": {"margin": 0.05, "HISS against HSE06": {"on_each_member's_sign": {"agree": 4, "disagree": 0}, "on_each_pair's_order": {"agree": 6, "disagree": 0}, "mean_difference": 0.555, "mean_absolute_difference_as_percent_of_the_mean_size": 19.6, "mean_absolute_difference_in_changes_between_members_as_percent_of_their_mean_size": 6.1}, "TASK against HSE06": {"on_each_member's_sign": {"agree": 4, "disagree": 0}, "on_each_pair's_order": {"agree": 6, "disagree": 0}, "mean_difference": -0.508, "mean_absolute_difference_as_percent_of_the_mean_size": 17.9, "mean_absolute_difference_in_changes_between_members_as_percent_of_their_mean_size": 11.2}, "r²SCAN against HSE06": {"on_each_member's_sign": {"agree": 4, "disagree": 0}, "on_each_pair's_order": {"agree": 6, "disagree": 0}, "mean_difference": -0.807, "mean_absolute_difference_as_percent_of_the_mean_size": 28.5, "mean_absolute_difference_in_changes_between_members_as_percent_of_their_mean_size": 5.8}}}, {"quantity": "the level +2/+1 with the passivant, in eV over the valence edge of monoclinic HfO₂", "methods_and_checks": ["Plane-wave PAW DFT, with waves that fade out about a cutoff of 510 eV and end at 561, the one k-point (¼, ¼, ¼) and 0.01 eV of Gaussian smearing. The meta-GGA r²SCAN and the screened hybrid HSE06 each relaxed all the atoms, at a fixed lattice. The learned potential PET-MAD proposed the forms. Each defect is in its lowest held charge, and a group such as OH is whole unless a note says otherwise. A layer's band edges are calculated apart, in the same functional on a k-mesh, and lined up by the potential at its inner atoms. They are the bulk material's, and lack a thin layer's confinement, though a monolayer's are those of the lone sheet. A crystal's have r²SCAN's shift from spin–orbit coupling, which nothing else has, and a glass's lie in the tails of its bands. Against 10 measured activation energies of H₂'s reaction with dangling bonds and of the H's loss, with zero-point terms, HSE06 was 0.35 eV off on average (16% of their size). That missed our marks, but beat predicting no change between like cases. The others' mean misses were: HISS 0.36 eV (17%), r²SCAN 0.39 eV (18%). At the Si and Ge of a channel, its barriers counted from H₂ in the gas were on average 0.33 eV too low (21%), and its energies to free an H atom 0.48 eV too high (18%). Some of the measured barriers count from H₂ dissolved in the oxide, which could move that first error by 0.1 eV (6%) either way. Those are all in Si, SiGe, SiC or SiO₂, and no other material's, passivant's or step's energy was checked. r²SCAN's anharmonic X–H stretches were on average 2.6% from 12 measured ones, some of them on free surfaces. That failed our check, as it did no better between like cases than predicting no change. Against 10 measured levels of dangling bonds at Si and SiC under SiO₂, HSE06 was 0.58 eV off on average (28% of the gap). That failed our check, as it did no better between like cases than predicting no change. On Si its +1/0 levels were on average 0.31 eV too low (28%), and its 0/−1 levels 0.13 eV too high (12%). On SiC those of a C adatom over a second-layer C, which may not be the measured centre, were 2.01 eV too high (62%). Against 46 measured levels of main-group defects in bulk crystals, placed in the middle of such stacks' channels, HSE06 gave a value for 43, and was 0.13 eV off on average (7% of the gap). That missed our marks, but beat predicting no change between like cases. Against 24 measured levels of transition metals placed likewise, HSE06 was 0.18 eV off on average (13% of the gap). That passed our check. Against 9 measured levels in insulators, which are less surely assigned, HSE06 gave a value for 7, and was 0.54 eV off on average (8% of the insulator's calculated gap), mostly too low. That missed our marks, but beat predicting no change between like cases. Against 36 measured valence offsets at insulators, HSE06 was 0.73 eV off on average (36% of their size), mostly too low. That missed our marks, but beat predicting no change between like cases. HSE06's isotropic hyperfine couplings were a median of 22% from 9 measured ones. That missed our marks, but beat predicting no change between like cases. For monoclinic HfO₂(001) on amorphous SiO₂, the HSE06 barrier for holes from monoclinic HfO₂ into amorphous SiO₂, as a mean over its interfaces, is 0.44 eV (43%) under the median of 2 laboratories' measurements."], "members": [{"member": "at a depth of 0.7 Å (O191, which was bonded to two Hf)", "note": "In HSE06 these two charges are never the lowest together. In HSE06's charge +3 the passivant has left the vacancy's neighbours, and bonds only to O249. The vacancy has itself moved or spread, so that charge's energies and levels include a rearrangement. In HSE06's charge +2 the passivant has left the vacancy's neighbours, and bonds only to O249. That charge's energies and levels are those of the open vacancy with the passivant beside it. This site's other passivants may count from the higher form, so their energies needn't compare with these. Bare: In HSE06's charge +2, 0, −1 and −2 the form given has rebonded, so that the defect left the site at which it was made, or spread into the glass. A level to a charge that stayed includes that rearrangement, which needn't be undone when the carrier returns. Bare: In HSE06's charge 0, −1 and −2 the defect's rebonding has left Si161 short of a bond, about 4 Å away and 1.8 Å into the amorphous SiO₂ from interface 1, monoclinic HfO₂(001) under amorphous SiO₂. A carrier on such an atom counts as staying at the defect, but the place given and the model of the images don't follow it there. With the passivant: In HSE06 these atoms have left their sites in the clean stack, by up to 2.1 Å: in charge +3, O124; in charge 0 and −1, Si161. The energies and levels of such a charge include that rearrangement. With the passivant: In HSE06's charge 0 and −1 the defect's rebonding has left Si161 short of a bond, about 4 Å away and 1.7 Å into the amorphous SiO₂ from interface 1, monoclinic HfO₂(001) under amorphous SiO₂. In charge 0 an unpaired electron is centred there. A carrier on such an atom counts as staying at the defect, but the place given and the model of the images don't follow it there. ", "HSE06": 1.88, "HISS": 2.46, "TASK": 1.08, "r²SCAN": 1.04}, {"member": "at a depth of 1.5 Å (O129, which was bonded to three Hf)", "note": "In HSE06 these two charges are never the lowest together. In HSE06's charge +3 the passivant has left the vacancy's neighbours, and bonds only to O245. The vacancy has itself moved or spread, so that charge's energies and levels include a rearrangement. In HSE06's charge +2 the passivant has left the vacancy's neighbours, and bonds only to O245. The vacancy has itself moved or spread, so that charge's energies and levels include a rearrangement. In HSE06's charge −1 the passivated vacancy has moved or spread, by the test that the bare one has. Such a charge's energies and levels include that rearrangement. This site's other passivants may count from the higher form, so their energies needn't compare with these. Bare: In HSE06's charge +2, +1, 0, −1 and −2 the form given has rebonded, so that the defect left the site at which it was made, or spread into the glass. Bare: In HSE06's charge 0 the defect's rebonding has left Si155 short of a bond, about 5 Å away and 2.5 Å into the amorphous SiO₂ from interface 1, monoclinic HfO₂(001) under amorphous SiO₂. A carrier on such an atom counts as staying at the defect, but the place given and the model of the images don't follow it there. With the passivant: In HSE06's charge +3 and +2 the form given has rebonded, so that the defect left the site at which it was made, or spread into the glass. A level to a charge that stayed includes that rearrangement, which needn't be undone when the carrier returns. With the passivant: In HSE06 these atoms have left their sites in the clean stack, by up to 2.3 Å: in charge −1, O245. The energies and levels of such a charge include that rearrangement.", "HSE06": 2.34, "HISS": 2.94, "TASK": 1.62, "r²SCAN": 1.5}, {"member": "at a depth of 2.5 Å (O114, which was bonded to four Hf)", "note": "In HSE06 these two charges are never the lowest together. In HSE06's charge +3 the passivant has left the vacancy's neighbours, and bonds only to O241. That charge's energies and levels are those of the open vacancy with the passivant beside it. In HSE06's charge +2 the passivant has left the vacancy's neighbours, and bonds only to O241. That charge's energies and levels are those of the open vacancy with the passivant beside it. With the passivant: In r²SCAN charge +1 lies 0.13 eV lower, by its relaxation alone, once the defect has moved to a site nearby, which isn't counted here. With the passivant: In HSE06 these atoms have left their sites in the clean stack, by up to 1.6 Å: in charge −1, H268. The energies and levels of such a charge include that rearrangement.", "HSE06": 2.13, "HISS": 2.69, "TASK": 1.38, "r²SCAN": 1.24}, {"member": "at a depth of 5.9 Å (O52, which was bonded to three Hf)", "note": "In HSE06 these two charges are never the lowest together. In HSE06's charge +3 the passivant has left the vacancy's neighbours, and bonds only to O92. That charge's energies and levels are those of the open vacancy with the passivant beside it. In HSE06's charge +2 the passivant has left the vacancy's neighbours, and bonds only to O92. That charge's energies and levels are those of the open vacancy with the passivant beside it. With the passivant: In HSE06 these atoms have left their sites in the clean stack, by up to 1.6 Å: in charge −1, H268. The energies and levels of such a charge include that rearrangement.", "HSE06": 1.07, "HISS": 1.56, "TASK": 0.21, "r²SCAN": 0.24}], "agreement": {"margin": 0.05, "HISS against HSE06": {"on_each_member's_sign": {"agree": 4, "disagree": 0}, "on_each_pair's_order": {"agree": 6, "disagree": 0}, "mean_difference": 0.558, "mean_absolute_difference_as_percent_of_the_mean_size": 30.1, "mean_absolute_difference_in_changes_between_members_as_percent_of_their_mean_size": 8.6}, "TASK against HSE06": {"on_each_member's_sign": {"agree": 4, "disagree": 0}, "on_each_pair's_order": {"agree": 6, "disagree": 0}, "mean_difference": -0.782, "mean_absolute_difference_as_percent_of_the_mean_size": 42.2, "mean_absolute_difference_in_changes_between_members_as_percent_of_their_mean_size": 11.6}, "r²SCAN against HSE06": {"on_each_member's_sign": {"agree": 4, "disagree": 0}, "on_each_pair's_order": {"agree": 6, "disagree": 0}, "mean_difference": -0.85, "mean_absolute_difference_as_percent_of_the_mean_size": 45.8, "mean_absolute_difference_in_changes_between_members_as_percent_of_their_mean_size": 4.4}}}, {"quantity": "the level +1/0 with the passivant, in eV over the valence edge of monoclinic HfO₂", "methods_and_checks": ["Plane-wave PAW DFT, with waves that fade out about a cutoff of 510 eV and end at 561, the one k-point (¼, ¼, ¼) and 0.01 eV of Gaussian smearing. The meta-GGA r²SCAN and the screened hybrid HSE06 each relaxed all the atoms, at a fixed lattice. The learned potential PET-MAD proposed the forms. Each defect is in its lowest held charge, and a group such as OH is whole unless a note says otherwise. A layer's band edges are calculated apart, in the same functional on a k-mesh, and lined up by the potential at its inner atoms. They are the bulk material's, and lack a thin layer's confinement, though a monolayer's are those of the lone sheet. A crystal's have r²SCAN's shift from spin–orbit coupling, which nothing else has, and a glass's lie in the tails of its bands. Against 10 measured activation energies of H₂'s reaction with dangling bonds and of the H's loss, with zero-point terms, HSE06 was 0.35 eV off on average (16% of their size). That missed our marks, but beat predicting no change between like cases. The others' mean misses were: HISS 0.36 eV (17%), r²SCAN 0.39 eV (18%). At the Si and Ge of a channel, its barriers counted from H₂ in the gas were on average 0.33 eV too low (21%), and its energies to free an H atom 0.48 eV too high (18%). Some of the measured barriers count from H₂ dissolved in the oxide, which could move that first error by 0.1 eV (6%) either way. Those are all in Si, SiGe, SiC or SiO₂, and no other material's, passivant's or step's energy was checked. r²SCAN's anharmonic X–H stretches were on average 2.6% from 12 measured ones, some of them on free surfaces. That failed our check, as it did no better between like cases than predicting no change. Against 10 measured levels of dangling bonds at Si and SiC under SiO₂, HSE06 was 0.58 eV off on average (28% of the gap). That failed our check, as it did no better between like cases than predicting no change. On Si its +1/0 levels were on average 0.31 eV too low (28%), and its 0/−1 levels 0.13 eV too high (12%). On SiC those of a C adatom over a second-layer C, which may not be the measured centre, were 2.01 eV too high (62%). Against 46 measured levels of main-group defects in bulk crystals, placed in the middle of such stacks' channels, HSE06 gave a value for 43, and was 0.13 eV off on average (7% of the gap). That missed our marks, but beat predicting no change between like cases. Against 24 measured levels of transition metals placed likewise, HSE06 was 0.18 eV off on average (13% of the gap). That passed our check. Against 9 measured levels in insulators, which are less surely assigned, HSE06 gave a value for 7, and was 0.54 eV off on average (8% of the insulator's calculated gap), mostly too low. That missed our marks, but beat predicting no change between like cases. Against 36 measured valence offsets at insulators, HSE06 was 0.73 eV off on average (36% of their size), mostly too low. That missed our marks, but beat predicting no change between like cases. HSE06's isotropic hyperfine couplings were a median of 22% from 9 measured ones. That missed our marks, but beat predicting no change between like cases. For monoclinic HfO₂(001) on amorphous SiO₂, the HSE06 barrier for holes from monoclinic HfO₂ into amorphous SiO₂, as a mean over its interfaces, is 0.44 eV (43%) under the median of 2 laboratories' measurements."], "members": [{"member": "at a depth of 0.7 Å (O191, which was bonded to two Hf)", "note": "In HSE06 these two charges are never the lowest together. In HSE06's charge +3 the passivant has left the vacancy's neighbours, and bonds only to O249. The vacancy has itself moved or spread, so that charge's energies and levels include a rearrangement. In HSE06's charge +2 the passivant has left the vacancy's neighbours, and bonds only to O249. That charge's energies and levels are those of the open vacancy with the passivant beside it. This site's other passivants may count from the higher form, so their energies needn't compare with these. Bare: In HSE06's charge +2, 0, −1 and −2 the form given has rebonded, so that the defect left the site at which it was made, or spread into the glass. A level to a charge that stayed includes that rearrangement, which needn't be undone when the carrier returns. Bare: In HSE06's charge 0, −1 and −2 the defect's rebonding has left Si161 short of a bond, about 4 Å away and 1.8 Å into the amorphous SiO₂ from interface 1, monoclinic HfO₂(001) under amorphous SiO₂. A carrier on such an atom counts as staying at the defect, but the place given and the model of the images don't follow it there. With the passivant: In HSE06 these atoms have left their sites in the clean stack, by up to 2.1 Å: in charge +3, O124; in charge 0 and −1, Si161. The energies and levels of such a charge include that rearrangement. With the passivant: In HSE06's charge 0 and −1 the defect's rebonding has left Si161 short of a bond, about 4 Å away and 1.7 Å into the amorphous SiO₂ from interface 1, monoclinic HfO₂(001) under amorphous SiO₂. In charge 0 an unpaired electron is centred there. A carrier on such an atom counts as staying at the defect, but the place given and the model of the images don't follow it there. ", "HSE06": 4.99, "HISS": 5.66, "TASK": 4.43, "r²SCAN": 4.04}, {"member": "at a depth of 1.5 Å (O129, which was bonded to three Hf)", "note": "In HSE06 these two charges are never the lowest together. In HSE06's charge +3 the passivant has left the vacancy's neighbours, and bonds only to O245. The vacancy has itself moved or spread, so that charge's energies and levels include a rearrangement. In HSE06's charge +2 the passivant has left the vacancy's neighbours, and bonds only to O245. The vacancy has itself moved or spread, so that charge's energies and levels include a rearrangement. In HSE06's charge −1 the passivated vacancy has moved or spread, by the test that the bare one has. Such a charge's energies and levels include that rearrangement. This site's other passivants may count from the higher form, so their energies needn't compare with these. Bare: In HSE06's charge +2, +1, 0, −1 and −2 the form given has rebonded, so that the defect left the site at which it was made, or spread into the glass. Bare: In HSE06's charge 0 the defect's rebonding has left Si155 short of a bond, about 5 Å away and 2.5 Å into the amorphous SiO₂ from interface 1, monoclinic HfO₂(001) under amorphous SiO₂. A carrier on such an atom counts as staying at the defect, but the place given and the model of the images don't follow it there. With the passivant: In HSE06's charge +3 and +2 the form given has rebonded, so that the defect left the site at which it was made, or spread into the glass. A level to a charge that stayed includes that rearrangement, which needn't be undone when the carrier returns. With the passivant: In HSE06 these atoms have left their sites in the clean stack, by up to 2.3 Å: in charge −1, O245. The energies and levels of such a charge include that rearrangement.", "HSE06": 4.78, "HISS": 5.41, "TASK": 4.18, "r²SCAN": 3.96}, {"member": "at a depth of 2.5 Å (O114, which was bonded to four Hf)", "note": "In HSE06 these two charges are never the lowest together. In HSE06's charge +3 the passivant has left the vacancy's neighbours, and bonds only to O241. That charge's energies and levels are those of the open vacancy with the passivant beside it. In HSE06's charge +2 the passivant has left the vacancy's neighbours, and bonds only to O241. That charge's energies and levels are those of the open vacancy with the passivant beside it. With the passivant: In r²SCAN charge +1 lies 0.13 eV lower, by its relaxation alone, once the defect has moved to a site nearby, which isn't counted here. With the passivant: In HSE06 these atoms have left their sites in the clean stack, by up to 1.6 Å: in charge −1, H268. The energies and levels of such a charge include that rearrangement.", "HSE06": 4.68, "HISS": 5.37, "TASK": 4.41, "r²SCAN": 3.88}, {"member": "at a depth of 5.9 Å (O52, which was bonded to three Hf)", "note": "In HSE06 these two charges are never the lowest together. In HSE06's charge +3 the passivant has left the vacancy's neighbours, and bonds only to O92. That charge's energies and levels are those of the open vacancy with the passivant beside it. In HSE06's charge +2 the passivant has left the vacancy's neighbours, and bonds only to O92. That charge's energies and levels are those of the open vacancy with the passivant beside it. With the passivant: In HSE06 these atoms have left their sites in the clean stack, by up to 1.6 Å: in charge −1, H268. The energies and levels of such a charge include that rearrangement.", "HSE06": 5.25, "HISS": 5.99, "TASK": 5.01, "r²SCAN": 4.41}], "agreement": {"margin": 0.05, "HISS against HSE06": {"on_each_member's_sign": {"agree": 4, "disagree": 0}, "on_each_pair's_order": {"agree": 5, "disagree": 0, "too_close_to_tell": 1}, "mean_difference": 0.683, "mean_absolute_difference_as_percent_of_the_mean_size": 13.9, "mean_absolute_difference_in_changes_between_members_as_percent_of_their_mean_size": 18.2}, "TASK against HSE06": {"on_each_member's_sign": {"agree": 4, "disagree": 0}, "on_each_pair's_order": {"agree": 4, "disagree": 1, "too_close_to_tell": 1}, "mean_difference": -0.418, "mean_absolute_difference_as_percent_of_the_mean_size": 8.5, "mean_absolute_difference_in_changes_between_members_as_percent_of_their_mean_size": 71.4}, "r²SCAN against HSE06": {"on_each_member's_sign": {"agree": 4, "disagree": 0}, "on_each_pair's_order": {"agree": 6, "disagree": 0}, "mean_difference": -0.853, "mean_absolute_difference_as_percent_of_the_mean_size": 17.3, "mean_absolute_difference_in_changes_between_members_as_percent_of_their_mean_size": 24.5}}}, {"quantity": "the level +1/−1 with the passivant, in eV over the valence edge of monoclinic HfO₂", "methods_and_checks": ["Plane-wave PAW DFT, with waves that fade out about a cutoff of 510 eV and end at 561, the one k-point (¼, ¼, ¼) and 0.01 eV of Gaussian smearing. The meta-GGA r²SCAN and the screened hybrid HSE06 each relaxed all the atoms, at a fixed lattice. The learned potential PET-MAD proposed the forms. Each defect is in its lowest held charge, and a group such as OH is whole unless a note says otherwise. A layer's band edges are calculated apart, in the same functional on a k-mesh, and lined up by the potential at its inner atoms. They are the bulk material's, and lack a thin layer's confinement, though a monolayer's are those of the lone sheet. A crystal's have r²SCAN's shift from spin–orbit coupling, which nothing else has, and a glass's lie in the tails of its bands. Against 10 measured activation energies of H₂'s reaction with dangling bonds and of the H's loss, with zero-point terms, HSE06 was 0.35 eV off on average (16% of their size). That missed our marks, but beat predicting no change between like cases. The others' mean misses were: HISS 0.36 eV (17%), r²SCAN 0.39 eV (18%). At the Si and Ge of a channel, its barriers counted from H₂ in the gas were on average 0.33 eV too low (21%), and its energies to free an H atom 0.48 eV too high (18%). Some of the measured barriers count from H₂ dissolved in the oxide, which could move that first error by 0.1 eV (6%) either way. Those are all in Si, SiGe, SiC or SiO₂, and no other material's, passivant's or step's energy was checked. r²SCAN's anharmonic X–H stretches were on average 2.6% from 12 measured ones, some of them on free surfaces. That failed our check, as it did no better between like cases than predicting no change. Against 10 measured levels of dangling bonds at Si and SiC under SiO₂, HSE06 was 0.58 eV off on average (28% of the gap). That failed our check, as it did no better between like cases than predicting no change. On Si its +1/0 levels were on average 0.31 eV too low (28%), and its 0/−1 levels 0.13 eV too high (12%). On SiC those of a C adatom over a second-layer C, which may not be the measured centre, were 2.01 eV too high (62%). Against 46 measured levels of main-group defects in bulk crystals, placed in the middle of such stacks' channels, HSE06 gave a value for 43, and was 0.13 eV off on average (7% of the gap). That missed our marks, but beat predicting no change between like cases. Against 24 measured levels of transition metals placed likewise, HSE06 was 0.18 eV off on average (13% of the gap). That passed our check. Against 9 measured levels in insulators, which are less surely assigned, HSE06 gave a value for 7, and was 0.54 eV off on average (8% of the insulator's calculated gap), mostly too low. That missed our marks, but beat predicting no change between like cases. Against 36 measured valence offsets at insulators, HSE06 was 0.73 eV off on average (36% of their size), mostly too low. That missed our marks, but beat predicting no change between like cases. HSE06's isotropic hyperfine couplings were a median of 22% from 9 measured ones. That missed our marks, but beat predicting no change between like cases. For monoclinic HfO₂(001) on amorphous SiO₂, the HSE06 barrier for holes from monoclinic HfO₂ into amorphous SiO₂, as a mean over its interfaces, is 0.44 eV (43%) under the median of 2 laboratories' measurements."], "members": [{"member": "at a depth of 0.7 Å (O191, which was bonded to two Hf)", "note": "In HSE06's charge +3 the passivant has left the vacancy's neighbours, and bonds only to O249. The vacancy has itself moved or spread, so that charge's energies and levels include a rearrangement. In HSE06's charge +2 the passivant has left the vacancy's neighbours, and bonds only to O249. That charge's energies and levels are those of the open vacancy with the passivant beside it. This site's other passivants may count from the higher form, so their energies needn't compare with these. Bare: In HSE06's charge +2, 0, −1 and −2 the form given has rebonded, so that the defect left the site at which it was made, or spread into the glass. A level to a charge that stayed includes that rearrangement, which needn't be undone when the carrier returns. Bare: In HSE06's charge 0, −1 and −2 the defect's rebonding has left Si161 short of a bond, about 4 Å away and 1.8 Å into the amorphous SiO₂ from interface 1, monoclinic HfO₂(001) under amorphous SiO₂. A carrier on such an atom counts as staying at the defect, but the place given and the model of the images don't follow it there. With the passivant: In HSE06 these atoms have left their sites in the clean stack, by up to 2.1 Å: in charge +3, O124; in charge 0 and −1, Si161. The energies and levels of such a charge include that rearrangement. With the passivant: In HSE06's charge 0 and −1 the defect's rebonding has left Si161 short of a bond, about 4 Å away and 1.7 Å into the amorphous SiO₂ from interface 1, monoclinic HfO₂(001) under amorphous SiO₂. In charge 0 an unpaired electron is centred there. A carrier on such an atom counts as staying at the defect, but the place given and the model of the images don't follow it there. ", "HSE06": 4.76, "HISS": 5.5, "TASK": 4.43, "r²SCAN": 3.91}, {"member": "at a depth of 1.5 Å (O129, which was bonded to three Hf)", "note": "In HSE06's charge +3 the passivant has left the vacancy's neighbours, and bonds only to O245. The vacancy has itself moved or spread, so that charge's energies and levels include a rearrangement. In HSE06's charge +2 the passivant has left the vacancy's neighbours, and bonds only to O245. The vacancy has itself moved or spread, so that charge's energies and levels include a rearrangement. In HSE06's charge −1 the passivated vacancy has moved or spread, by the test that the bare one has. Such a charge's energies and levels include that rearrangement. This site's other passivants may count from the higher form, so their energies needn't compare with these. Bare: In HSE06's charge +2, +1, 0, −1 and −2 the form given has rebonded, so that the defect left the site at which it was made, or spread into the glass. Bare: In HSE06's charge 0 the defect's rebonding has left Si155 short of a bond, about 5 Å away and 2.5 Å into the amorphous SiO₂ from interface 1, monoclinic HfO₂(001) under amorphous SiO₂. A carrier on such an atom counts as staying at the defect, but the place given and the model of the images don't follow it there. With the passivant: In HSE06's charge +3 and +2 the form given has rebonded, so that the defect left the site at which it was made, or spread into the glass. A level to a charge that stayed includes that rearrangement, which needn't be undone when the carrier returns. With the passivant: In HSE06 these atoms have left their sites in the clean stack, by up to 2.3 Å: in charge −1, O245. The energies and levels of such a charge include that rearrangement.", "HSE06": 4.64, "HISS": 5.36, "TASK": 4.08, "r²SCAN": 3.87}, {"member": "at a depth of 2.5 Å (O114, which was bonded to four Hf)", "note": "In HSE06's charge +3 the passivant has left the vacancy's neighbours, and bonds only to O241. That charge's energies and levels are those of the open vacancy with the passivant beside it. In HSE06's charge +2 the passivant has left the vacancy's neighbours, and bonds only to O241. That charge's energies and levels are those of the open vacancy with the passivant beside it. With the passivant: In r²SCAN charge +1 lies 0.13 eV lower, by its relaxation alone, once the defect has moved to a site nearby, which isn't counted here. With the passivant: In HSE06 these atoms have left their sites in the clean stack, by up to 1.6 Å: in charge −1, H268. The energies and levels of such a charge include that rearrangement.", "HSE06": 4.54, "HISS": 5.25, "TASK": 4.31, "r²SCAN": 3.79}, {"member": "at a depth of 5.9 Å (O52, which was bonded to three Hf)", "note": "In HSE06's charge +3 the passivant has left the vacancy's neighbours, and bonds only to O92. That charge's energies and levels are those of the open vacancy with the passivant beside it. In HSE06's charge +2 the passivant has left the vacancy's neighbours, and bonds only to O92. That charge's energies and levels are those of the open vacancy with the passivant beside it. With the passivant: In HSE06 these atoms have left their sites in the clean stack, by up to 1.6 Å: in charge −1, H268. The energies and levels of such a charge include that rearrangement.", "HSE06": 5.17, "HISS": 5.89, "TASK": 4.86, "r²SCAN": 4.39}], "agreement": {"margin": 0.05, "HISS against HSE06": {"on_each_member's_sign": {"agree": 4, "disagree": 0}, "on_each_pair's_order": {"agree": 6, "disagree": 0}, "mean_difference": 0.723, "mean_absolute_difference_as_percent_of_the_mean_size": 15.1, "mean_absolute_difference_in_changes_between_members_as_percent_of_their_mean_size": 4.5}, "TASK against HSE06": {"on_each_member's_sign": {"agree": 4, "disagree": 0}, "on_each_pair's_order": {"agree": 5, "disagree": 1}, "mean_difference": -0.357, "mean_absolute_difference_as_percent_of_the_mean_size": 7.5, "mean_absolute_difference_in_changes_between_members_as_percent_of_their_mean_size": 50.2}, "r²SCAN against HSE06": {"on_each_member's_sign": {"agree": 4, "disagree": 0}, "on_each_pair's_order": {"agree": 5, "disagree": 0, "too_close_to_tell": 1}, "mean_difference": -0.787, "mean_absolute_difference_as_percent_of_the_mean_size": 16.5, "mean_absolute_difference_in_changes_between_members_as_percent_of_their_mean_size": 15.4}}}, {"quantity": "the level 0/−1 with the passivant, in eV over the valence edge of monoclinic HfO₂", "methods_and_checks": ["Plane-wave PAW DFT, with waves that fade out about a cutoff of 510 eV and end at 561, the one k-point (¼, ¼, ¼) and 0.01 eV of Gaussian smearing. The meta-GGA r²SCAN and the screened hybrid HSE06 each relaxed all the atoms, at a fixed lattice. The learned potential PET-MAD proposed the forms. Each defect is in its lowest held charge, and a group such as OH is whole unless a note says otherwise. A layer's band edges are calculated apart, in the same functional on a k-mesh, and lined up by the potential at its inner atoms. They are the bulk material's, and lack a thin layer's confinement, though a monolayer's are those of the lone sheet. A crystal's have r²SCAN's shift from spin–orbit coupling, which nothing else has, and a glass's lie in the tails of its bands. Against 10 measured activation energies of H₂'s reaction with dangling bonds and of the H's loss, with zero-point terms, HSE06 was 0.35 eV off on average (16% of their size). That missed our marks, but beat predicting no change between like cases. The others' mean misses were: HISS 0.36 eV (17%), r²SCAN 0.39 eV (18%). At the Si and Ge of a channel, its barriers counted from H₂ in the gas were on average 0.33 eV too low (21%), and its energies to free an H atom 0.48 eV too high (18%). Some of the measured barriers count from H₂ dissolved in the oxide, which could move that first error by 0.1 eV (6%) either way. Those are all in Si, SiGe, SiC or SiO₂, and no other material's, passivant's or step's energy was checked. r²SCAN's anharmonic X–H stretches were on average 2.6% from 12 measured ones, some of them on free surfaces. That failed our check, as it did no better between like cases than predicting no change. Against 10 measured levels of dangling bonds at Si and SiC under SiO₂, HSE06 was 0.58 eV off on average (28% of the gap). That failed our check, as it did no better between like cases than predicting no change. On Si its +1/0 levels were on average 0.31 eV too low (28%), and its 0/−1 levels 0.13 eV too high (12%). On SiC those of a C adatom over a second-layer C, which may not be the measured centre, were 2.01 eV too high (62%). Against 46 measured levels of main-group defects in bulk crystals, placed in the middle of such stacks' channels, HSE06 gave a value for 43, and was 0.13 eV off on average (7% of the gap). That missed our marks, but beat predicting no change between like cases. Against 24 measured levels of transition metals placed likewise, HSE06 was 0.18 eV off on average (13% of the gap). That passed our check. Against 9 measured levels in insulators, which are less surely assigned, HSE06 gave a value for 7, and was 0.54 eV off on average (8% of the insulator's calculated gap), mostly too low. That missed our marks, but beat predicting no change between like cases. Against 36 measured valence offsets at insulators, HSE06 was 0.73 eV off on average (36% of their size), mostly too low. That missed our marks, but beat predicting no change between like cases. HSE06's isotropic hyperfine couplings were a median of 22% from 9 measured ones. That missed our marks, but beat predicting no change between like cases. For monoclinic HfO₂(001) on amorphous SiO₂, the HSE06 barrier for holes from monoclinic HfO₂ into amorphous SiO₂, as a mean over its interfaces, is 0.44 eV (43%) under the median of 2 laboratories' measurements."], "members": [{"member": "at a depth of 0.7 Å (O191, which was bonded to two Hf)", "note": "In HSE06 these two charges are never the lowest together. In HSE06's charge +3 the passivant has left the vacancy's neighbours, and bonds only to O249. The vacancy has itself moved or spread, so that charge's energies and levels include a rearrangement. In HSE06's charge +2 the passivant has left the vacancy's neighbours, and bonds only to O249. That charge's energies and levels are those of the open vacancy with the passivant beside it. This site's other passivants may count from the higher form, so their energies needn't compare with these. Bare: In HSE06's charge +2, 0, −1 and −2 the form given has rebonded, so that the defect left the site at which it was made, or spread into the glass. A level to a charge that stayed includes that rearrangement, which needn't be undone when the carrier returns. Bare: In HSE06's charge 0, −1 and −2 the defect's rebonding has left Si161 short of a bond, about 4 Å away and 1.8 Å into the amorphous SiO₂ from interface 1, monoclinic HfO₂(001) under amorphous SiO₂. A carrier on such an atom counts as staying at the defect, but the place given and the model of the images don't follow it there. With the passivant: In HSE06 these atoms have left their sites in the clean stack, by up to 2.1 Å: in charge +3, O124; in charge 0 and −1, Si161. The energies and levels of such a charge include that rearrangement. With the passivant: In HSE06's charge 0 and −1 the defect's rebonding has left Si161 short of a bond, about 4 Å away and 1.7 Å into the amorphous SiO₂ from interface 1, monoclinic HfO₂(001) under amorphous SiO₂. In charge 0 an unpaired electron is centred there. A carrier on such an atom counts as staying at the defect, but the place given and the model of the images don't follow it there. ", "HSE06": 4.52, "HISS": 5.34, "TASK": 4.44, "r²SCAN": 3.79}, {"member": "at a depth of 1.5 Å (O129, which was bonded to three Hf)", "note": "In HSE06 these two charges are never the lowest together. In HSE06's charge +3 the passivant has left the vacancy's neighbours, and bonds only to O245. The vacancy has itself moved or spread, so that charge's energies and levels include a rearrangement. In HSE06's charge +2 the passivant has left the vacancy's neighbours, and bonds only to O245. The vacancy has itself moved or spread, so that charge's energies and levels include a rearrangement. In HSE06's charge −1 the passivated vacancy has moved or spread, by the test that the bare one has. Such a charge's energies and levels include that rearrangement. This site's other passivants may count from the higher form, so their energies needn't compare with these. Bare: In HSE06's charge +2, +1, 0, −1 and −2 the form given has rebonded, so that the defect left the site at which it was made, or spread into the glass. Bare: In HSE06's charge 0 the defect's rebonding has left Si155 short of a bond, about 5 Å away and 2.5 Å into the amorphous SiO₂ from interface 1, monoclinic HfO₂(001) under amorphous SiO₂. A carrier on such an atom counts as staying at the defect, but the place given and the model of the images don't follow it there. With the passivant: In HSE06's charge +3 and +2 the form given has rebonded, so that the defect left the site at which it was made, or spread into the glass. A level to a charge that stayed includes that rearrangement, which needn't be undone when the carrier returns. With the passivant: In HSE06 these atoms have left their sites in the clean stack, by up to 2.3 Å: in charge −1, O245. The energies and levels of such a charge include that rearrangement.", "HSE06": 4.49, "HISS": 5.32, "TASK": 3.98, "r²SCAN": 3.78}, {"member": "at a depth of 2.5 Å (O114, which was bonded to four Hf)", "note": "In HSE06 these two charges are never the lowest together. In HSE06's charge +3 the passivant has left the vacancy's neighbours, and bonds only to O241. That charge's energies and levels are those of the open vacancy with the passivant beside it. In HSE06's charge +2 the passivant has left the vacancy's neighbours, and bonds only to O241. That charge's energies and levels are those of the open vacancy with the passivant beside it. With the passivant: In r²SCAN charge +1 lies 0.13 eV lower, by its relaxation alone, once the defect has moved to a site nearby, which isn't counted here. With the passivant: In HSE06 these atoms have left their sites in the clean stack, by up to 1.6 Å: in charge −1, H268. The energies and levels of such a charge include that rearrangement.", "HSE06": 4.41, "HISS": 5.13, "TASK": 4.21, "r²SCAN": 3.71}, {"member": "at a depth of 5.9 Å (O52, which was bonded to three Hf)", "note": "In HSE06 these two charges are never the lowest together. In HSE06's charge +3 the passivant has left the vacancy's neighbours, and bonds only to O92. That charge's energies and levels are those of the open vacancy with the passivant beside it. In HSE06's charge +2 the passivant has left the vacancy's neighbours, and bonds only to O92. That charge's energies and levels are those of the open vacancy with the passivant beside it. With the passivant: In HSE06 these atoms have left their sites in the clean stack, by up to 1.6 Å: in charge −1, H268. The energies and levels of such a charge include that rearrangement.", "HSE06": 5.08, "HISS": 5.78, "TASK": 4.7, "r²SCAN": 4.37}], "agreement": {"margin": 0.05, "HISS against HSE06": {"on_each_member's_sign": {"agree": 4, "disagree": 0}, "on_each_pair's_order": {"agree": 5, "disagree": 0, "too_close_to_tell": 1}, "mean_difference": 0.768, "mean_absolute_difference_as_percent_of_the_mean_size": 16.6, "mean_absolute_difference_in_changes_between_members_as_percent_of_their_mean_size": 24.0}, "TASK against HSE06": {"on_each_member's_sign": {"agree": 4, "disagree": 0}, "on_each_pair's_order": {"agree": 4, "disagree": 1, "too_close_to_tell": 1}, "mean_difference": -0.292, "mean_absolute_difference_as_percent_of_the_mean_size": 6.3, "mean_absolute_difference_in_changes_between_members_as_percent_of_their_mean_size": 72.1}, "r²SCAN against HSE06": {"on_each_member's_sign": {"agree": 4, "disagree": 0}, "on_each_pair's_order": {"agree": 5, "disagree": 0, "too_close_to_tell": 1}, "mean_difference": -0.713, "mean_absolute_difference_as_percent_of_the_mean_size": 15.4, "mean_absolute_difference_in_changes_between_members_as_percent_of_their_mean_size": 4.4}}}]}